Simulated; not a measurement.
{"material": "amorphous Si₄₃H₃₆N₂₁ at 2.066 g/cm³", "nominal_atomic_percent": {"H": 36.0, "N": 21.0, "Si": 43.0}, "how_its_cells_were_made": "Learned potentials (NEPs) cooled 6 melts of about 133 atoms (starting temperature 2800 to 3300 K) at 6.1 to 120 K/ps, at the stated density. Of several coolings of each, the amorphous one of lowest energy was annealed by the learned potential PET-MAD. The amorphous ones were 4 from NEP89 and 2 from the NEP fitted to PBEsol. VASP, in r²SCAN+rVV10 without spin, then relaxed each glass's atoms at 0 K. Springs hindered gas molecules from forming while it was hot. The density is an input. So fast a quench leaves far more dangling bonds than a real film has, and the composition may really crystallise or unmix.", "cell": "Number 4 of 6. One cell's values scatter about the glass's.", "atoms_in_the_cell": {"H": 48, "N": 28, "Si": 57}, "structure": {"method": "A learned potential's quench, last relaxed in r²SCAN+rVV10 by our DFT code.", "cubic_cell_side_angstrom": 11.795, "positions_angstrom": {"H": [[1.88, 11.31, 2.56], [2.4, 8.06, 1.38], [10.15, 3.45, 5.77], [1.87, 6.42, 3.97], [2.96, 2.49, 2.47], [8.44, 7.11, 1.0], [9.04, 4.46, 7.49], [10.62, 10.21, 3.05], [0.82, 3.37, 0.16], [7.94, 4.42, 5.94], [4.3, 6.8, 2.1], [11.27, 5.22, 6.64], [3.49, 7.16, 6.88], [4.87, 2.27, 4.93], [7.04, 5.73, 11.09], [11.62, 0.25, 6.67], [8.45, 10.51, 5.18], [3.13, 3.96, 4.4], [9.22, 4.13, 11.35], [4.68, 4.82, 5.6], [0.76, 8.93, 3.59], [11.55, 1.53, 4.44], [1.26, 4.14, 2.89], [2.77, 5.77, 0.68], [9.4, 10.29, 9.1], [0.27, 2.24, 1.93], [11.45, 4.81, 10.78], [8.91, 3.08, 9.36], [0.22, 10.07, 1.26], [10.04, 4.52, 2.03], [1.68, 10.33, 5.23], [5.69, 0.04, 10.14], [10.73, 3.1, 9.16], [9.48, 6.36, 5.31], [10.03, 0.33, 4.91], [7.04, 5.87, 5.68], [1.26, 6.33, 10.72], [11.62, 0.76, 2.55], [9.24, 8.57, 6.33], [5.89, 8.35, 2.22], [10.79, 7.12, 2.28], [5.47, 4.37, 4.18], [5.96, 9.61, 7.44], [3.8, 9.49, 3.39], [10.54, 1.93, 11.27], [5.06, 5.15, 0.23], [5.73, 7.06, 0.62], [3.29, 9.09, 5.47]], "N": [[7.49, 4.54, 1.54], [4.52, 3.17, 9.62], [8.22, 9.53, 1.97], [6.85, 2.23, 8.07], [8.8, 2.19, 1.24], [10.4, 7.5, 3.13], [7.7, 7.71, 4.03], [6.89, 11.78, 0.7], [2.82, 6.58, 4.27], [8.1, 0.34, 3.13], [8.44, 3.22, 3.76], [11.59, 1.37, 1.75], [11.0, 0.49, 9.26], [6.2, 2.25, 2.26], [10.19, 8.77, 11.68], [4.45, 1.3, 7.3], [4.61, 1.54, 0.09], [4.95, 4.19, 0.54], [4.07, 11.55, 4.99], [6.96, 2.91, 10.94], [6.71, 0.61, 5.67], [9.75, 11.44, 0.76], [5.24, 4.83, 3.3], [5.04, 7.3, 4.72], [8.19, 0.61, 9.95], [4.49, 11.63, 2.22], [6.29, 10.2, 3.91], [9.04, 0.42, 7.3]], "Si": [[2.19, 4.51, 7.65], [8.7, 3.25, 5.47], [4.35, 6.31, 3.48], [8.26, 11.21, 1.63], [10.95, 5.7, 9.71], [2.6, 11.38, 9.69], [10.99, 10.31, 0.21], [5.89, 3.97, 1.98], [6.63, 7.25, 5.32], [10.43, 7.97, 10.12], [9.09, 6.7, 3.91], [10.29, 11.51, 6.23], [3.07, 9.1, 0.55], [1.29, 2.42, 7.22], [2.93, 11.23, 1.5], [1.12, 1.73, 4.98], [5.14, 2.71, 8.04], [5.02, 1.0, 5.69], [5.23, 2.97, 11.17], [3.46, 7.64, 5.47], [8.61, 8.54, 0.6], [7.0, 8.9, 3.02], [5.17, 8.21, 11.63], [0.25, 11.07, 9.97], [7.63, 2.17, 9.58], [3.99, 7.36, 9.87], [11.07, 8.98, 3.76], [7.79, 1.48, 6.73], [5.36, 6.47, 8.25], [7.43, 11.33, 4.51], [2.4, 11.6, 5.53], [0.32, 5.98, 7.62], [2.48, 9.07, 10.07], [2.89, 3.92, 9.77], [6.97, 11.44, 10.79], [5.54, 0.89, 1.38], [1.44, 2.52, 10.89], [8.21, 7.92, 9.09], [8.14, 3.48, 0.32], [10.2, 1.33, 0.77], [3.0, 0.93, 11.53], [2.65, 5.86, 10.99], [0.78, 8.19, 6.88], [11.76, 2.04, 9.1], [4.44, 4.69, 7.04], [7.89, 1.99, 2.7], [2.82, 0.68, 7.65], [8.99, 4.72, 8.94], [0.39, 8.98, 9.01], [10.58, 9.15, 6.05], [7.12, 9.13, 10.74], [2.21, 3.19, 3.56], [7.16, 5.89, 9.61], [4.66, 10.66, 3.63], [9.4, 11.76, 8.93], [6.65, 8.28, 7.37], [8.74, 4.66, 2.77]]}}, "density": {"method": "It's an input.", "g_per_cm3": 2.07}, "pressure": {"method": "The static pressure at that density, in r²SCAN+rVV10 by our DFT code.", "known_error": "It was within 1.5 GPa of VASP's in 19 films. It depends on the quench, and isn't a prediction of a deposited film's stress.", "gpa": 2.3}, "thermal_conductivity": {"method": "Calculated by the harmonic theory of Allen and Feldman, in r²SCAN+rVV10 without spin, by our plane-wave PAW DFT code. That relaxed the cell's atoms again at its volume, to 0.003 eV/Å, and found its force constants by perturbation theory, at 500 eV and the k-point (¼, ¼, ¼). They were interpolated to 4×4×4 wavevectors, with the long-ranged forces of the Born charges. A mode's diffusivity sums its couplings to the others by the heat flux, and we gave that sum's delta function a Gaussian's standard deviation of 1.4 meV, which is four spacings of the lower half of the modes. The modes have Bose–Einstein statistics, and the structure is frozen at every temperature. Anharmonicity, the long free paths of sound waves, any electrons' heat and a film's interfaces are left out.", "known_error": "It failed its check, and can read far too low. For 17 films of silicon nitride, silicon and carbon at room temperature, it gave a median 0.7 of the measured value, and 0.4 to 1.0 for eight in ten. It told them apart no better than one constant does. Hydrogenated silicon came out at a third of the measured value, and a bulk diamond-like carbon at under a tenth. Three carbon films read 0.8 to 1.5 at room temperature, and 0.4 to 0.9 at 100 K.", "at_300_k_w_per_m_k": 0.555, "along_x_y_and_z_at_300_k_w_per_m_k": [0.469, 0.555, 0.641], "by_temperature_w_per_m_k": {"100 K": 0.301, "150 K": 0.4, "200 K": 0.469, "250 K": 0.518, "300 K": 0.555, "400 K": 0.604, "500 K": 0.634, "600 K": 0.653}}, "dielectric_response": {"method": "Perturbation theory in r²SCAN+rVV10 by our DFT code, on a shifted 2×2×2 mesh, with the ions' part from the harmonic modes at Γ. One soft mode can dominate that part in a cell.", "known_error": "These weren't checked against measurements, and defect levels in a quenched cell's gap can inflate them. In 16 cells the electronic constant was a median 7% above that of a method in VASP, and the static one 11%.", "electronic_dielectric_constant": 5.53, "static_dielectric_constant": 7.97, "mean_born_charges_e": {"H": -0.41, "N": -2.6, "Si": 1.62}}, "run_times": ["r²SCAN+rVV10 relaxation, perturbation theory with a field and Allen–Feldman sums in our DFT code (133 atoms): 1,692 s on 16 vCPUs (AMD EPYC)."]}